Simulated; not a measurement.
{"formula": "TaNiB", "space_group": "Cmcm", "property": "optical response and colour of a metal", "method": {"name": "r²SCAN", "program": "dft", "known_error": "In our tests on 21 metals, its reflectance near 633 nm missed the measured one by 4 percentage points in the median, but by 19 to 28 in copper, TiN and AuAl₂, and in an earlier test by 38 in VN."}, "notes": ["The spectrum is that of independent particles, without local fields or spin–orbit coupling. The free electrons' damping isn't calculated, but taken as 0.1 eV. The transitions between bands are smeared by 0.1 eV, and their lifetimes, which would smooth peaks and dips, are left out.", "A reflectance is a flat surface's at normal incidence, and the colour is that of its mirror reflection in daylight. They and ε are means over polarisations. The film is free-standing and has that mean ε, and the sunlight is AM1.5G. The sphere is far smaller than the wavelength, and a value for a range is a mean over photon energy.", "The lowest plasmon is taken as the first energy at which ε₁ rises through zero with an ε₂ under 2, or under 5 if that zero is sharp. The strongest peak of energy loss can lie far higher. Over 8 eV ε₁ often grazes zero, so the plasmon can be many eV wide, and another zero could have counted. Its energy hasn't been tested against measurement.", "The remaining notes are on the crystal's structure and ground state.", "A real form can lie above another if it is made at high pressure or temperature. DFT can also misrank two forms, as r²SCAN puts rutile above anatase, and hcp Co above bcc."], "caution": "The crystal's structure or ground state is in some doubt; see the notes after the results.", "values": {"unscreened_plasma_energy_of_free_electrons_eV": 3.63, "least_unscreened_plasma_energy_over_polarisations_eV": 2.11, "polarisation_of_plasmon_and_onset": "along a", "lowest_plasmon_eV": 21.32, "interband_onset_eV": null, "reflectance_percent": {"450 nm": 51, "550 nm": 52, "633 nm": 53, "650 nm": 54}, "permittivity_at_633_nm": {"ε1": 7.1, "ε2": 24}, "interband_ε2": {"0.5 eV": 32, "0.75 eV": 32, "1 eV": 30, "1.25 eV": 31, "1.5 eV": 29, "2 eV": 23, "3 eV": 19, "5 eV": 11}, "colour_CIELAB": {"L*": 78, "a*": 0, "b*": 1, "C*": 1}, "sunlight_absorbed_by_an_opaque_piece_percent": 44, "daylight_through_a_10_nm_film_percent": 19, "width_of_hyperbolic_range_eV": 0.0, "absorption_of_a_small_sphere_in_water_um2_per_um3": {"400 to 700 nm": 11, "700 to 1350 nm": 3.8}, "mean_interband_ε2_from_800_to_2500_nm": 31}, "structure": {"cell": {"a": 3.266, "b": 13.212, "c": 3.053}, "sites": [["Ta", "4c", 0, 0.0989, 0.25], ["Ni", "4c", 0, 0.2958, 0.25], ["B", "4c", 0, 0.4646, 0.25]], "relaxed_in": "r²SCAN", "starting_structure": "a calculated one from the Materials Project"}, "ground_state": {"method": "r²SCAN", "program": "dft", "energy_above_hull_meV_per_atom": 31, "magnetic_order": "none"}, "notes_on_the_results": {"notes": ["The free electrons' plasma energy is 3.63 eV (4.4 along a, 2.1 along b and 4.0 along c). The plasmon is given for light polarised along a, where the crystal conducts best. That polarisation's ε₁ first rises through zero at 1.01 eV, but with an ε₂ of 37 that is too damped to count as a plasmon. The lowest zero that is sharp, or has little loss, is the plasmon at 21.32 eV.", "For light polarised along a, the ε₂ of the transitions between bands is already over 1 at 0.3 eV, the lowest energy that is looked at, so no onset is given. A clear window, in which it stays under 1 just above the plasmon, is looked for only where the plasmon lies under 5 eV.", "At 633 nm, depending on the polarisation, it reflects 50% along a, 55% along b and 54% along c, a contrast of 5 points.", "The absorption of a small sphere of it in water has no strong, clear peak between 0.5 and 5 eV, but rises to 45 μm² per μm³ by 5 eV. The sphere's plasmon needs ε₁ near −3.5 and a small ε₂.", "From 3.09 eV to 4.29 eV, ε₁ is negative for one polarisation and positive for another, and that is the widest of several such stretches. But to count as hyperbolic it has to be larger in size than ε₂ in both, and no such range is 0.05 eV wide. Within that stretch it comes nearest at 3.50 eV, where ε is 2.9 + 17i along a, 2.6 + 24i along b and −2.7 + 16i along c.", "The remaining notes are on the crystal's structure and ground state.", "The crystal lies 31 meV per atom above another structure of this formula, one from our own calculations in space group Pnma."]}, "run_times": {"this_property": ["r²SCAN single point with independent-particle optics (6 atoms, 880 k-points, 43 empty bands): 7.6 min on 4 vCPUs (AMD EPYC)."]}}